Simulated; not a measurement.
{"material": "amorphous In₆₁Mg₂₄Ga₈W₇ oxide", "family": "amorphous oxide semiconductors", "design": {"base": "In", "second": "Ga", "second_percent": 8, "third": "Mg", "third_percent": 24, "fourth": "W", "fourth_percent": 7}, "nominal_atomic_percent": {"Ga": 3.22, "In": 24.55, "Mg": 9.66, "O": 59.76, "W": 2.82}, "method": "One cell of this glass, which learned potentials quenched from the melt and DFT then relaxed. One cell's values scatter about the glass's. Springs kept the hot anions from pairing. So fast a quench leaves more disorder than a real glass has, and the composition may really crystallise or unmix. VASP then calculated the cells in r²SCAN+rVV10 at one k-point, without spin. A cell counts as relaxed if no force is over 0.15 eV/Å. A learned potential proposes how the ions follow a strain or a field, and directions in which it slides are pinned. That can leave one cell's modulus a fifth too high. The moduli are Voigt's averages, an upper bound. Neighbours are counted within 1.32 times the cation's usual distance to its three nearest anions, and their means are over the cations. The mean bond length averages each kind of bond's median. The formation energy is from the elements' crystals and molecules, whose runs had their own cutoff and k-meshes, with no correction. The electrons' responses are plain r²SCAN's. The spectrum is of independent electrons on a finer mesh, with the empty bands raised by HSE06's shift. Tauc's line is fitted where α is 30,000 to 200,000 per cm, and no gap is given where it ends well below the cells' lowest transitions. The index is at 633 nm, from ε∞ in a finite field, with that spectrum's dispersion.", "check_against_measurements": {"summary": "Against measurements on dense films and bulk glasses of oxides and oxynitrides, this method's mean error, and its root-mean-square error in a change, were: density 1% low and 5% (45 cases); Young's modulus 18% low and 21% (29 cases); index 1% high and 3% (34 cases); dielectric constant κ 3% low and 37% (76 cases); Tauc gap 13% low and 23% (31 cases, and 1 with no value). Over amorphous materials of all sorts, they were 1% high and 2% for 50 bond lengths, and 1% high and 13% for 53 coordination numbers. No formation energy or thermal conductivity was compared.", "properties": {"density": {"bar": "met", "least_change_taken_as_resolved": "12%"}, "Young's modulus": {"bar": "missed, with an error in a change of 21% (23% among films), against a bar of 11% and 64% for predicting no change", "least_change_taken_as_resolved": "26%"}, "refractive index": {"bar": "missed, with an error in a change of 4.1% among films, against a bar of 3.5% and 19% for predicting no change", "least_change_taken_as_resolved": "7%"}, "dielectric constant κ": {"bar": "missed, with an error in a change of 37% (45% among films), against a bar of 15% and 90% for predicting no change", "least_change_taken_as_resolved": "57%"}, "mean bond length": {"bar": "missed, with an error in a change of 2.7% among films, against a bar of 2% and 22% for predicting no change", "least_change_taken_as_resolved": "4%"}, "mean coordination number": {"bar": "missed, with an error in a change of 13% (15% among films), against a bar of 10% and 69% for predicting no change", "least_change_taken_as_resolved": "17%"}}}, "atoms_in_the_cell": {"Ga": 3, "In": 25, "Mg": 10, "O": 58, "W": 2}, "density_g_per_cm3": 6.2, "youngs_modulus_gpa": 104.24, "mean_coordination": 5.375, "mean_bond_length_angstrom": 2.097, "formation_energy_ev_per_atom": -2.057, "bulk_modulus_gpa": 82.224, "shear_modulus_gpa": 40.443, "failures": [], "structure_from_the_learned_potential": {"cubic_cell_side_angstrom": 10.783, "positions_angstrom": {"Ga": [[4.347, 3.175, 1.034], [3.737, 8.153, 5.235], [0.395, 0.079, 4.599]], "In": [[9.714, 8.298, 4.036], [5.944, 0.93, 2.831], [2.967, 6.227, 10.564], [0.961, 7.918, 6.565], [2.474, 8.712, 2.662], [8.944, 7.872, 9.058], [3.904, 5.851, 2.757], [3.024, 4.964, 6.41], [9.476, 2.382, 3.117], [3.983, 8.299, 8.229], [5.748, 7.64, 0.579], [0.03, 2.762, 6.559], [6.75, 6.128, 4.209], [8.613, 9.713, 1.211], [7.061, 10.257, 8.977], [1.907, 2.69, 9.165], [0.618, 5.139, 3.838], [1.293, 3.849, 1.207], [1.055, 9.221, 9.957], [5.033, 2.567, 8.17], [2.605, 2.167, 4.094], [9.021, 5.8, 6.453], [6.224, 5.474, 8.632], [4.869, 0.149, 6.085], [6.148, 3.201, 5.034]], "Mg": [[0.107, 5.186, 8.81], [8.088, 2.624, 7.728], [8.011, 0.581, 5.344], [2.008, 0.224, 7.364], [7.035, 2.314, 10.526], [9.768, 1.83, 10.4], [0.687, 0.632, 1.451], [5.888, 8.901, 3.64], [9.821, 0.052, 7.962], [6.985, 8.486, 6.426]], "O": [[8.103, 5.444, 2.534], [8.302, 1.21, 9.287], [4.61, 9.358, 10.285], [2.893, 7.003, 6.717], [3.994, 9.534, 3.86], [9.84, 6.046, 10.596], [3.624, 7.547, 1.261], [9.43, 10.435, 4.335], [7.372, 8.689, 10.41], [5.953, 2.422, 1.365], [2.791, 7.092, 4.041], [10.704, 6.568, 5.169], [9.208, 1.405, 6.598], [1.355, 9.646, 1.226], [3.917, 0.427, 1.403], [5.701, 0.905, 9.755], [5.157, 4.709, 3.994], [7.426, 4.712, 5.655], [6.42, 1.837, 6.671], [10.402, 6.855, 7.88], [5.491, 7.594, 5.369], [9.429, 0.913, 1.406], [8.596, 3.44, 0.244], [9.374, 8.06, 2.077], [0.962, 9.083, 4.516], [1.432, 1.161, 5.681], [2.511, 0.044, 9.536], [7.151, 5.812, 0.026], [4.64, 1.641, 4.397], [10.239, 3.584, 4.718], [7.543, 1.966, 3.883], [1.787, 5.619, 2.15], [4.764, 4.485, 7.342], [6.69, 3.501, 9.001], [3.767, 2.397, 10.118], [5.84, 7.19, 2.616], [0.762, 1.338, 3.22], [6.66, 9.964, 2.081], [9.836, 9.605, 10.057], [4.332, 4.968, 0.826], [3.608, 1.401, 7.357], [0.65, 9.607, 7.717], [0.828, 2.103, 0.166], [1.612, 4.683, 10.08], [2.217, 7.706, 9.294], [6.52, 10.16, 5.057], [4.844, 6.786, 9.473], [9.506, 4.116, 7.763], [5.639, 9.481, 7.673], [8.172, 7.449, 5.143], [8.415, 9.447, 7.602], [3.255, 9.512, 6.548], [7.565, 6.782, 7.832], [2.309, 4.136, 4.701], [1.502, 4.052, 7.539], [2.92, 2.869, 2.136], [0.467, 1.498, 8.329], [10.222, 4.137, 2.095]], "W": [[4.072, 0.261, 10.461], [8.627, 5.158, 0.854]]}}, "structure_relaxed_by_dft": {"cubic_cell_side_angstrom": 10.734, "positions_angstrom": {"Ga": [[4.396, 3.167, 1.07], [3.71, 8.1, 5.239], [0.327, 0.109, 4.576]], "In": [[9.657, 8.237, 3.981], [5.915, 0.846, 2.876], [2.949, 6.211, 10.565], [0.968, 7.905, 6.528], [2.453, 8.708, 2.669], [8.922, 7.808, 9.029], [3.903, 5.84, 2.76], [3.081, 4.937, 6.325], [9.374, 2.48, 3.078], [3.961, 8.253, 8.221], [5.734, 7.653, 0.595], [0.049, 2.789, 6.5], [6.724, 6.041, 4.197], [8.571, 9.67, 1.184], [7.027, 10.216, 8.891], [1.948, 2.672, 9.085], [0.638, 5.175, 3.78], [1.332, 3.814, 1.186], [1.045, 9.192, 9.941], [5.042, 2.531, 8.181], [2.568, 2.155, 4.08], [9.004, 5.75, 6.406], [6.216, 5.443, 8.628], [4.816, 0.131, 6.055], [6.087, 3.16, 5.061]], "Mg": [[0.155, 5.186, 8.763], [8.069, 2.617, 7.676], [7.969, 0.564, 5.304], [1.976, 0.228, 7.347], [7.08, 2.266, 10.514], [9.803, 1.839, 10.231], [0.6, 0.649, 1.461], [5.864, 8.803, 3.631], [9.764, 0.056, 7.908], [6.966, 8.388, 6.419]], "O": [[7.999, 5.278, 2.534], [8.292, 1.202, 9.196], [4.589, 9.32, 10.194], [2.89, 6.959, 6.713], [3.981, 9.493, 3.873], [9.821, 6.073, 10.496], [3.622, 7.581, 1.268], [9.331, 10.352, 4.24], [7.335, 8.656, 10.326], [5.979, 2.352, 1.397], [2.739, 7.053, 4.037], [10.66, 6.574, 5.122], [9.199, 1.401, 6.507], [1.253, 9.602, 1.274], [3.892, 0.367, 1.448], [5.702, 0.892, 9.736], [5.045, 4.696, 4.111], [7.401, 4.638, 5.661], [6.392, 1.765, 6.674], [10.37, 6.828, 7.811], [5.468, 7.541, 5.354], [9.314, 0.965, 1.339], [8.619, 3.481, 0.176], [9.217, 7.932, 2.037], [0.943, 9.074, 4.487], [1.408, 1.165, 5.664], [2.482, 0.058, 9.532], [7.142, 5.828, 0.024], [4.592, 1.632, 4.41], [10.158, 3.664, 4.689], [7.49, 1.969, 3.879], [1.819, 5.63, 2.065], [4.781, 4.429, 7.314], [6.691, 3.472, 8.998], [3.779, 2.374, 10.117], [5.805, 7.102, 2.617], [0.685, 1.399, 3.211], [6.597, 9.842, 2.029], [9.78, 9.574, 10.02], [4.369, 4.96, 0.839], [3.553, 1.425, 7.379], [0.628, 9.577, 7.693], [0.871, 2.077, 0.17], [1.647, 4.649, 10.01], [2.188, 7.671, 9.277], [6.459, 10.147, 4.954], [4.816, 6.743, 9.446], [9.492, 4.094, 7.744], [5.607, 9.426, 7.596], [8.121, 7.39, 5.096], [8.386, 9.389, 7.531], [3.197, 9.479, 6.543], [7.541, 6.742, 7.785], [2.262, 4.124, 4.655], [1.54, 4.039, 7.467], [2.946, 2.857, 2.149], [0.415, 1.52, 8.334], [10.212, 4.191, 2.049]], "W": [[4.053, 0.276, 10.445], [8.624, 5.169, 0.849]]}}, "run_times": ["melt and quench on the learned potential PET-MAD-S 1.6 (with VASP's single points, to correct its pressure), 6 runs (98 to 102 atoms): 2,486 to 5,239 s each on 16 vCPUs (AMD EPYC, Intel Xeon).", "r²SCAN+rVV10 relaxation in VASP, 6 runs (98 to 102 atoms): 981 to 5,202 s each on 16 vCPUs (AMD EPYC, Intel Xeon).", "r²SCAN response to a field in VASP, 4 runs (100 to 102 atoms): 1,862 to 3,369 s each on 16 vCPUs (AMD EPYC, Intel Xeon).", "r²SCAN+rVV10 force constants in VASP, 4 runs (100 to 102 atoms): 1,329 to 1,929 s each on 16 vCPUs (AMD EPYC, Intel Xeon).", "r²SCAN+rVV10 elastic constants in VASP, 6 runs (98 to 102 atoms): 2,420 to 5,415 s each on 16 vCPUs (AMD EPYC, Intel Xeon).", "HSE06 levels in VASP, 4 runs (100 to 102 atoms): 356 to 481 s each on 16 vCPUs (AMD EPYC).", "r²SCAN optical spectrum in VASP, 4 runs (100 to 102 atoms): 1,469 to 2,412 s each on 16 vCPUs (AMD EPYC, Intel Xeon)."]}